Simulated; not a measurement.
{"formula": "RuIrCu", "space_group": "P4/nmm", "property": "Bader charges", "method": {"name": "r²SCAN, with Bader's analysis of the density", "program": "our DFT code", "known_error": "In our tests on over 100 crystals, our DFT code's and VASP's mean charges of an element differed by 0.01 e in the median, and by about 0.3 e at most, in perchlorates, where our DFT code's match a calculation with all the electrons."}, "notes": ["A Bader charge is not an oxidation state: in a salt it's usually smaller, and in an alloy it also counts how the atoms share the space.", "Our own script averages the atoms' charges, and gives any maximum of the density on a bond between two like atoms of a non-metal or metalloid to those atoms.", "Electrons between the atoms, as in an electride, count as an atom's unless the density has a maximum there.", "The values leave out spin–orbit coupling."], "values": {"mean_charges_e": {"Ru": 0.15, "Ir": -0.29, "Cu": 0.14}, "mean_basin_volumes_Å3": {"Ru": 13.2, "Ir": 15.4, "Cu": 10.9}}, "structure": {"origin_choice": 2, "cell": {"a": 2.696, "c": 10.866}, "sites": [["Ru", "2c", 0.25, 0.25, 0.0914], ["Ir", "2c", 0.25, 0.25, 0.7424], ["Cu", "2c", 0.25, 0.25, 0.4262]], "relaxed_in": "r²SCAN", "starting_structure": "a calculated one from the Alexandria database"}, "ground_state": {"method": "r²SCAN", "program": "our DFT code", "energy_above_hull_meV_per_atom": 77, "magnetic_order": "none"}, "run_times": {"this_property": ["Our DFT code, r²SCAN single point with Bader charges (6 atoms, 1,176 k-points): 29 s on 4 vCPUs (Intel Xeon)."]}}